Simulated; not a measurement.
{"formula": "K3ScSb2S6", "space_group": "C2/m", "property": "relaxed structure and formation energy", "method": {"name": "r²SCAN+rVV10", "program": "dft"}, "notes": ["A learned potential took the relaxation's first steps, and DFT finished it. No distortion of lower symmetry was looked for, except any that an order of spins or orbitals brings, so the crystal may be unstable against one.", "The values with spin–orbit coupling rest on a further run, with no atom moved. All the others leave it out.", "The hull is built from a list of measured and predicted phases of these elements, in the same method. Most of those were relaxed by a learned potential and then loosely by DFT, which in a few left the potential's cell as it was.", "In our tests the cohesive energies of 22 transition metals missed by 0.4 eV per atom on average, and a compound carries its elements' errors in proportion.", "A label such as K1 counts that element's sites, in the structure's order.", "Our list of phases has no other structure of this formula, so none was compared.", "The gap in r²SCAN+rVV10 is typically 20 to 30% too narrow, by our tests."], "values": {"formation_energy_eV_per_atom": -1.229, "energy_above_hull_meV_per_atom": 36, "cohesive_energy_eV_per_atom": 3.81, "band_gap_eV": 1.74, "gap_is_direct": true, "least_direct_gap_eV": 1.74, "density_g_per_cm3": 3.36, "volume_Å3_per_atom": 24.65, "magnetic_order": "none", "formation_energy_with_spin_orbit_eV_per_atom": -1.223, "band_gap_with_spin_orbit_eV": 1.68, "least_direct_gap_with_spin_orbit_eV": 1.68, "dimensions_of_bonding": 3, "is_polar": false, "nearest_neighbours_Å": {"Sc–S": 2.63, "Sb–S": 2.76, "K–S": 3.11}, "neighbours": {"K1": "6 S (4 at 3.11 and 2 at 3.22 Å) [KS₆ octahedron, angles 75 to 105°]", "K2": "6 S (2 at 3.12, 2 at 3.14 and 2 at 3.19 Å) [KS₆ octahedron, angles 75 to 103°]", "Sc": "6 S at 2.63 Å [ScS₆ octahedron]", "Sb": "6 S at 2.76 Å [SbS₆ octahedron, angles 82 to 95°]", "S1": "1 Sc at 2.63 Å, 2 Sb at 2.76 Å and 3 K (2 at 3.14 and 1 at 3.22 Å)", "S2": "1 Sc at 2.63 Å, 2 Sb at 2.76 Å and 3 K (1 at 3.11, 1 at 3.12 and 1 at 3.19 Å)"}, "shortest_distances_of_other_pairs_Å": {"K–K": 3.92, "Sb–Sb": 3.96, "Sc–Sb": 3.97}, "lowest_mixture_of_other_formulas": [{"formula": "KSbS2", "space_group": "C2/c", "share_of_atoms": 0.667, "formation_energy_eV_per_atom": -0.869, "structure_is_from": "the Materials Project"}, {"formula": "KScS2", "space_group": "R-3m", "share_of_atoms": 0.333, "formation_energy_eV_per_atom": -2.056}], "energy_above_that_mixture_meV_per_atom": 36}, "structure": {"cell": {"a": 6.876, "b": 11.908, "c": 7.58, "beta": 107.62}, "sites": [["K", "2a", 0, 0, 0], ["K", "4g", 0, 0.329, 0], ["Sc", "2d", 0, 0.5, 0.5], ["Sb", "4h", 0, 0.1662, 0.5], ["S", "4i", 0.2489, 0, 0.7023], ["S", "8j", 0.2263, 0.3407, 0.7008]], "relaxed_in": "r²SCAN+rVV10", "before_relaxation": {"source": "a calculated one from the Alexandria database", "space_group": "C2/m", "cell": {"a": 6.947, "b": 12.034, "c": 7.675, "beta": 107.58}, "sites": [["K", "2a", 0, 0, 0], ["K", "4g", 0, 0.3295, 0], ["Sc", "2d", 0, 0.5, 0.5], ["Sb", "4h", 0, 0.1662, 0.5], ["S", "4i", 0.2482, 0, 0.6994], ["S", "8j", 0.2253, 0.3409, 0.6985]]}}, "notes_on_the_results": {"notes": ["Through its 6 S, Sc shares edges with 6 Sb. Through its 6 S, Sb shares edges with 3 Sc and 3 Sb. That count leaves out K.", "The formation energy is relative to bcc K, hcp Sc (ferromagnetic in r²SCAN+rVV10, unlike the real metal; the moments lower that metal by about 40 meV per Sc atom), rhombohedral Sb and orthorhombic S₈.", "No moments survive from a start with parallel spins.", "The band gap is direct, at the zone-boundary point k = (0, 0, 0.5). The valence bands are as high at the zone-boundary point k = (0.5, 0.5, −0.5), to within 0.01 eV. Here k is in the reciprocal axes of the conventional cell."], "on_the_method": {"known_error": "On compounds with a large volume per atom in our tests, it missed measured formation enthalpies by 0.06 eV per atom and volumes by 1.7% on average. Its competing phases and elements may have used any of our builds. Put on one zero, their energies agreed within 0.13 meV per atom in nine of ten, but about one magnetic run in fifty ended in another state."}}, "run_times": {"relaxation_and_ground_state": ["The learned potential PET-MAD, first guess at the structure, which DFT may not use (12 atoms): 12 s on 4 vCPUs (AMD EPYC).", "r²SCAN+rVV10 single point, 2 runs (12 atoms): 9 s (3×3×3 k-mesh) and 19 s (40 k-points, spin-polarised) on 4 vCPUs (Intel Xeon).", "r²SCAN+rVV10 single point (12 atoms, 160 k-points): 3 s on 16 vCPUs (AMD EPYC).", "r²SCAN+rVV10 relaxation (12 atoms, 40 k-points, 5 steps): 10 s on 16 vCPUs (Intel Xeon).", "r²SCAN+rVV10 single point with band energies, 2 runs (12 atoms, 32 k-points): 5 s (bands at 76 k-points) and 11 s (bands at 46 k-points) on 16 vCPUs.", "r²SCAN+rVV10+SOC single point with band energies (12 atoms, 3×3×3 k-mesh, bands at 10 k-points): 13 s on 16 vCPUs (Intel Xeon).", "Together these used 14 vCPU-minutes."]}}